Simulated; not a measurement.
{"formula": "Zr3Ni6P5", "space_group": "Pmmn", "property": "relaxed structure and formation energy", "method": {"name": "r²SCAN", "program": "dft", "known_error": "On compounds other than oxides and halides in our tests, it missed measured formation enthalpies by 0.06 eV per atom and volumes by 1.6% on average. Its competing phases and elements may have used any of our builds. Put on one zero, their energies agreed within 0.13 meV per atom in nine of ten, but about one magnetic run in fifty ended in another state."}, "notes": ["A learned potential took the relaxation's first steps, and DFT finished it. No distortion of lower symmetry was looked for, except any that an order of spins or orbitals brings, so the crystal may be unstable against one.", "The hull is built from a list of measured and predicted phases of these elements, in the same method. Most of those were relaxed by a learned potential and then loosely by DFT, which in a few left the potential's cell as it was.", "In our tests the cohesive energies of 22 transition metals missed by 0.4 eV per atom on average, and a compound carries its elements' errors in proportion.", "The states at the Fermi level are averaged over about 0.1 eV.", "A label such as Zr1 counts that element's sites, in the structure's order.", "The formation energy is relative to ω-Zr (lower in r²SCAN than its usual form), ferromagnetic fcc Ni and black P (measured enthalpies usually start from red P or else from white P, which lies higher).", "Our list of phases has no other structure of this formula, so none was compared."], "values": {"formation_energy_eV_per_atom": -1.014, "energy_above_hull_meV_per_atom": 46, "cohesive_energy_eV_per_atom": 5.44, "band_gap_eV": 0.0, "states_at_fermi_level_per_eV_per_atom": 0.44, "unenhanced_sommerfeld_coefficient_mJ_per_K2_per_mol_of_atoms": 1.04, "density_g_per_cm3": 7.03, "volume_Å3_per_atom": 13.17, "magnetic_order": "none", "dimensions_of_bonding": 3, "is_polar": false, "nearest_neighbours_Å": {"Ni–P": 2.21, "Zr–P": 2.71}, "neighbours": {"Zr1": "6 P at 2.80 Å, 10 Ni (2 at 2.85, 4 at 2.99 and 4 at 3.02 Å) and 2 Zr at 3.61 Å [distorted ZrP₆ trigonal prism; 1 more P at 3.60 Å]", "Zr2": "6 P (2 at 2.71, 2 at 2.78 and 2 at 2.79 Å), 8 Ni at 2.75 to 3.31 Å and 3 Zr (1 at 3.50 and 2 at 3.61 Å) [ZrP₆ trigonal prism; 2 more P at 3.57 to 3.62 Å]", "Ni1": "4 P at 2.27 Å, 2 Ni at 2.39 Å and 4 Zr (2 at 2.75 and 2 at 2.99 Å)", "Ni2 and Ni3": "4 P at 2.24 to 2.32 Å, 4 Ni at 2.58 to 2.61 Å and 4 Zr at 2.85 to 2.99 Å [NiP₄ tetrahedron, angles 105 to 115°]", "Ni4": "4 P (1 at 2.21, 1 at 2.26 and 2 at 2.28 Å), 1 Ni at 2.39 Å and 4 Zr (2 at 2.87 and 2 at 3.02 Å) [2 more Ni at 3.01 Å]", "P1": "4 Ni at 2.28 Å and 4 Zr at 2.71 Å", "P2": "5 Ni (1 at 2.26, 2 at 2.27 and 2 at 2.28 Å) and 3 Zr (2 at 2.78 and 1 at 2.80 Å)", "P3": "5 Ni at 2.21 to 2.32 Å and 4 Zr (2 at 2.79 and 2 at 2.80 Å)"}, "lowest_mixture_of_other_formulas": [{"formula": "Zr2Ni3P3", "space_group": "Pnma", "share_of_atoms": 0.476, "formation_energy_eV_per_atom": -1.135, "structure_is_from": "the Materials Project"}, {"formula": "Zr6Ni20P13", "space_group": "P-6", "share_of_atoms": 0.464, "formation_energy_eV_per_atom": -0.939, "structure_is_from": "the Materials Project"}, {"formula": "Zr2NiP2", "space_group": "P6_3/mmc", "share_of_atoms": 0.059, "formation_energy_eV_per_atom": -1.42, "structure_is_from": "the Materials Project"}], "energy_above_that_mixture_meV_per_atom": 46}, "structure": {"origin_choice": 2, "cell": {"a": 3.607, "b": 11.218, "c": 9.11}, "sites": [["Zr", "2a", 0.25, 0.25, 0.2399], ["Zr", "4e", 0.25, 0.5939, 0.255], ["Ni", "2b", 0.25, 0.75, 0.0222], ["Ni", "2b", 0.25, 0.75, 0.5178], ["Ni", "4e", 0.25, 0.0818, 0.4942], ["Ni", "4e", 0.25, 0.564, 0.8939], ["P", "2a", 0.25, 0.25, 0.6349], ["P", "4e", 0.25, 0.1265, 0.973], ["P", "4e", 0.25, 0.5803, 0.6516]], "relaxed_in": "r²SCAN", "before_relaxation": {"source": "a calculated one from the Alexandria database", "space_group": "Pmmn", "origin_choice": 2, "cell": {"a": 3.63, "b": 11.311, "c": 9.146}, "sites": [["Zr", "2a", 0.25, 0.25, 0.2385], ["Zr", "4e", 0.25, 0.5935, 0.2551], ["Ni", "2b", 0.25, 0.75, 0.0224], ["Ni", "2b", 0.25, 0.75, 0.5172], ["Ni", "4e", 0.25, 0.0823, 0.4941], ["Ni", "4e", 0.25, 0.5632, 0.8964], ["P", "2a", 0.25, 0.25, 0.6377], ["P", "4e", 0.25, 0.1277, 0.9712], ["P", "4e", 0.25, 0.5804, 0.6529]]}}, "notes_on_the_results": {"notes": ["Through its 6 P, Zr1 shares edges with 4 Zr and 10 Ni, and corners with 8 Zr (Zr–P–Zr 136 to 142°) and 10 Ni. Through its 6 P, Zr2 shares faces with 2 Zr, edges with 2 Zr and 8 Ni, and corners with 6 Zr (Zr–P–Zr 136 to 142°) and 12 Ni. Through its 4 P, each Ni shares edges with 4 to 5 Zr and 3 to 4 Ni, and corners with 3 to 8 Zr and 6 to 10 Ni (Ni–P–Ni 104 to 143°).", "No lower state came from starting with parallel or opposed spins."]}, "run_times": {"relaxation_and_ground_state": ["The learned potential PET-OMat, first guess at the structure, which DFT may not use (28 atoms): 9 s on 4 vCPUs (Intel Xeon).", "r²SCAN single point, 2 runs (28 atoms): 27 s (80 k-points, light settings) and 68 s (32 k-points, spin-polarised) on 4 vCPUs (Intel Xeon).", "r²SCAN single point, 13 runs: from 19 s to 50 s (both of those: 28 atoms, 80 k-points, spin-polarised, light settings) on 16 vCPUs (Intel Xeon), summing to 6.8 min.", "r²SCAN relaxation, 2 runs (28 atoms): 26 s (108 k-points, 6 steps) and 47 s (240 k-points, 3 steps) on 16 vCPUs (Intel Xeon).", "r²SCAN single point with band energies (28 atoms, 144 k-points, bands at 137 k-points): 57 s on 16 vCPUs (Intel Xeon).", "Together these used 2.5 vCPU-hours."]}}